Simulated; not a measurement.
{"material": "Au(001) on NbB(010) (CrB structure)", "family": "metal films on borides", "design": {"metal": "Au(001)", "substrate": "NbB(010)"}, "interface": "Au(001) on NbB(010) (CrB structure)", "metal_structure": "fcc", "model": "A clean film on a clean face, at 0 K. It is strained to a common cell with at least six of its atoms to a layer, and never to a smaller one or a multiple of that, even where the two lattices match, so it usually meets the face at many different sites. The work of adhesion is the work to part them, or twice the metal's surface energy if that is less. The contact angle follows from it by the Young–Dupré equation.", "method": "r²SCAN+rVV10 with PAW at 450 eV, in the DFT code. The learned potential PET-MAD searched for the face's reconstruction and the film's placing, and DFT relaxed the lowest that it found, with the ceramic's lower half held and the film's outer layers rigid. There is no dipole correction. Each material's crystal and surface energy, and an insulator's band edges, were calculated once beforehand, and aren't among this design's timed runs.", "check_against_measurements": {"summary": "The work of adhesion was compared with published wetting, mostly read at second hand (Samsonov 1973, Passerone 2006 and 2007, and others). Nearly all is of liquid drops, whose works were divided by 0.78, the median ratio of the liquids' measured tensions to the calculated surface energies. On 18 pairs, changes were 1.21 J/m² off, against 1.36 for predicting none. All 18 were calculated to wet fully, though 13 were measured at over 90°, perhaps on oxidised faces. Each value is then twice the metal's surface energy, whatever the substrate. With one disputed pair, Cu on TiB₂, the method is no better than predicting no change. The height is unchecked. Those pairs are all on TiB₂, ZrB₂ and HfB₂, so the other borides are unchecked, as are films of Sb, Bi and compounds.", "properties": {"work of adhesion": {"bar": "missed, with an error in a change of 1.21 J/m² where at most 0.45 was allowed, and 55% of signs right where 80% were needed", "least_change_taken_as_resolved": "1.3 J/m²"}}}, "caution": "Some of these results are doubtful; see the notes after them.", "work_of_adhesion_J_per_m2": 2.79, "work_to_part_J_per_m2": 3.77, "work_to_part_before_sides_relax_J_per_m2": 4.51, "work_to_part_by_PET_MAD_J_per_m2": 3.16, "given_back_as_sides_relax_J_per_m2": {"film": 0.66, "ceramic": 0.08}, "contact_angle_degrees": 0, "metal_surface_energy_J_per_m2": 1.39, "ceramic_surface_energy_mean_of_both_faces_J_per_m2": 3.72, "first_layer_above_highest_ceramic_atom_angstrom": 1.97, "first_layer_to_nearest_ceramic_atom": {"Au–Nb": {"least_angstrom": 2.68, "mean_angstrom": 2.81, "film_atoms": 11, "film_atoms_near_the_least": 11, "near_means_within_angstrom": 0.35}, "Au–B": {"least_angstrom": 2.58, "mean_angstrom": 2.96, "film_atoms": 11, "film_atoms_near_the_least": 8, "near_means_within_angstrom": 0.35}}, "in_the_top_angstrom_of_a_cell_of_the_bare_face": "1 Nb and 1 B", "area_angstrom2": 93.7, "film_principal_strains": [0.0392, -0.0244], "angle_as_laid_between_film_shortest_in_plane_bond_and_face_shortest_repeat_degrees": 17.3, "k_mesh": [3, 3, 1], "crystals": ["NbB is indexed in Cmcm, with a = 3.293 Å, b = 8.729 Å, c = 3.163 Å, as DFT relaxed it. It started from the Crystallography Open Database's entry 1511254, which PET-MAD relaxed first."], "structure_relaxed_by_PET_MAD": {"cell_angstrom": [[0.0, -9.489, 0.0], [9.879, -3.163, 0.0], [0.0, 0.0, 26.398]], "elements": ["Nb", "Nb", "Nb", "Nb", "Nb", "Nb", "Nb", "Nb", "Nb", "B", "B", "B", "B", "B", "B", "B", "B", "B", "B", "B", "B", "B", "B", "B", "B", "B", "B", "Nb", "Nb", "Nb", "Nb", "Nb", "Nb", "Nb", "Nb", "Nb", "Nb", "Nb", "Nb", "Nb", "Nb", "Nb", "Nb", "Nb", "Nb", "B", "B", "B", "B", "B", "B", "B", "B", "B", "B", "B", "B", "B", "B", "B", "B", "B", "B", "Nb", "Nb", "Nb", "Nb", "Nb", "Nb", "Nb", "Nb", "Nb", "Au", "Au", "Au", "Au", "Au", "Au", "Au", "Au", "Au", "Au", "Au", "Au", "Au", "Au", "Au", "Au", "Au", "Au", "Au", "Au", "Au", "Au", "Au", "Au", "Au", "Au", "Au", "Au", "Au", "Au", "Au", "Au", "Au", "Au", "Au", "Au", "Au", "Au", "Au", "Au", "Au", "Au", "Au", "Au"], "positions_angstrom": [[6.586, -7.118, 5.5], [3.293, -7.118, 5.5], [6.586, -3.955, 5.5], [3.293, -3.955, 5.5], [0.0, -3.955, 5.5], [6.586, -10.28, 5.5], [3.293, -10.28, 5.5], [0.0, -0.792, 5.5], [0.0, -7.118, 5.5], [4.94, -8.698, 6.255], [1.646, -8.698, 6.255], [4.94, -5.536, 6.255], [1.646, -5.536, 6.255], [8.233, -8.698, 6.255], [4.94, -2.373, 6.255], [1.646, -2.373, 6.255], [8.233, -5.536, 6.255], [8.233, -11.861, 6.255], [4.94, -7.117, 7.205], [1.647, -7.117, 7.205], [4.94, -3.954, 7.205], [1.647, -3.954, 7.205], [8.233, -7.117, 7.205], [4.94, -10.28, 7.205], [1.647, -0.791, 7.205], [8.233, -3.954, 7.205], [8.233, -10.28, 7.205], [6.586, -8.698, 7.985], [3.293, -8.698, 7.985], [6.586, -5.535, 7.985], [3.293, -5.535, 7.985], [0.0, -5.535, 7.985], [6.586, -2.372, 7.985], [3.293, -2.372, 7.985], [0.0, -2.372, 7.985], [0.0, -8.698, 7.985], [4.939, -7.115, 9.871], [1.669, -7.116, 9.838], [4.936, -3.955, 9.869], [1.665, -3.953, 9.832], [8.211, -7.113, 9.836], [4.943, -10.274, 9.868], [1.672, -0.788, 9.813], [8.207, -3.953, 9.814], [8.215, -10.277, 9.832], [6.591, -8.695, 10.676], [3.29, -8.698, 10.681], [6.59, -5.533, 10.679], [3.289, -5.536, 10.68], [0.001, -5.533, 10.558], [6.596, -2.373, 10.664], [3.283, -2.368, 10.665], [0.003, -2.37, 10.53], [-0.002, -8.696, 10.53], [6.598, -7.111, 11.591], [3.283, -7.122, 11.594], [6.595, -3.956, 11.585], [3.278, -3.951, 11.59], [-0.003, -3.947, 11.485], [6.605, -10.281, 11.587], [3.285, -10.277, 11.584], [0.001, -0.79, 11.433], [0.005, -7.122, 11.485], [4.961, -8.699, 12.446], [1.524, -8.75, 12.363], [4.932, -5.538, 12.445], [1.557, -5.528, 12.374], [8.326, -8.703, 12.373], [4.943, -2.367, 12.398], [1.543, -2.33, 12.368], [8.357, -5.485, 12.361], [8.34, -11.902, 12.367], [6.736, -13.363, 14.18], [6.829, -10.441, 14.12], [5.118, -8.641, 15.215], [4.765, -15.084, 15.215], [9.951, -16.635, 14.301], [9.878, -13.445, 14.35], [9.82, -10.261, 14.302], [7.006, -16.492, 14.139], [3.065, -13.28, 14.116], [13.019, -13.52, 14.183], [12.771, -19.886, 14.12], [6.448, -16.275, 16.916], [5.507, -13.114, 16.82], [4.354, -10.603, 16.823], [3.415, -7.452, 16.905], [9.871, -18.19, 16.669], [8.95, -15.219, 16.562], [8.161, -12.404, 16.496], [7.27, -9.685, 16.758], [12.474, -17.21, 16.75], [11.584, -14.492, 16.497], [10.794, -11.677, 16.571], [7.181, -14.308, 18.848], [6.282, -11.432, 18.848], [5.384, -8.557, 18.848], [4.486, -15.17, 18.848], [10.773, -16.321, 18.848], [9.875, -13.445, 18.848], [8.977, -10.57, 18.848], [8.079, -17.183, 18.848], [3.588, -12.295, 18.848], [12.569, -12.583, 18.848], [11.671, -19.196, 18.848], [6.282, -16.177, 20.898], [5.384, -13.302, 20.898], [4.486, -10.426, 20.898], [3.588, -7.551, 20.898], [9.875, -18.19, 20.898], [8.977, -15.314, 20.898], [8.079, -12.439, 20.898], [7.18, -9.564, 20.898], [12.569, -17.327, 20.898], [11.671, -14.452, 20.898], [10.773, -11.576, 20.898]]}, "structure_relaxed_by_DFT": {"cell_angstrom": [[0.0, -9.489, 0.0], [9.879, -3.163, 0.0], [0.0, 0.0, 26.398]], "elements": ["Nb", "Nb", "Nb", "Nb", "Nb", "Nb", "Nb", "Nb", "Nb", "B", "B", "B", "B", "B", "B", "B", "B", "B", "B", "B", "B", "B", "B", "B", "B", "B", "B", "Nb", "Nb", "Nb", "Nb", "Nb", "Nb", "Nb", "Nb", "Nb", "Nb", "Nb", "Nb", "Nb", "Nb", "Nb", "Nb", "Nb", "Nb", "B", "B", "B", "B", "B", "B", "B", "B", "B", "B", "B", "B", "B", "B", "B", "B", "B", "B", "Nb", "Nb", "Nb", "Nb", "Nb", "Nb", "Nb", "Nb", "Nb", "Au", "Au", "Au", "Au", "Au", "Au", "Au", "Au", "Au", "Au", "Au", "Au", "Au", "Au", "Au", "Au", "Au", "Au", "Au", "Au", "Au", "Au", "Au", "Au", "Au", "Au", "Au", "Au", "Au", "Au", "Au", "Au", "Au", "Au", "Au", "Au", "Au", "Au", "Au", "Au", "Au", "Au", "Au", "Au"], "positions_angstrom": [[6.586, -7.118, 5.5], [3.293, -7.118, 5.5], [6.586, -3.955, 5.5], [3.293, -3.955, 5.5], [0.0, -3.955, 5.5], [6.586, -10.28, 5.5], [3.293, -10.28, 5.5], [0.0, -0.792, 5.5], [0.0, -7.118, 5.5], [4.94, -8.698, 6.255], [1.646, -8.698, 6.255], [4.94, -5.536, 6.255], [1.646, -5.536, 6.255], [8.233, -8.698, 6.255], [4.94, -2.373, 6.255], [1.646, -2.373, 6.255], [8.233, -5.536, 6.255], [8.233, -11.861, 6.255], [4.94, -7.117, 7.205], [1.647, -7.117, 7.205], [4.94, -3.954, 7.205], [1.647, -3.954, 7.205], [8.233, -7.117, 7.205], [4.94, -10.28, 7.205], [1.647, -0.791, 7.205], [8.233, -3.954, 7.205], [8.233, -10.28, 7.205], [6.586, -8.698, 7.985], [3.293, -8.698, 7.985], [6.586, -5.535, 7.985], [3.293, -5.535, 7.985], [0.0, -5.535, 7.985], [6.586, -2.372, 7.985], [3.293, -2.372, 7.985], [0.0, -2.372, 7.985], [0.0, -8.698, 7.985], [4.939, -7.118, 9.899], [1.66, -7.12, 9.874], [4.935, -3.954, 9.902], [1.66, -3.958, 9.871], [8.218, -7.116, 9.873], [4.942, -10.282, 9.902], [1.67, -0.791, 9.84], [8.207, -3.955, 9.84], [8.217, -10.278, 9.871], [6.591, -8.696, 10.683], [3.286, -8.701, 10.685], [6.591, -5.535, 10.686], [3.286, -5.54, 10.683], [-0.001, -5.536, 10.601], [6.593, -2.375, 10.687], [3.284, -2.372, 10.686], [0.002, -2.372, 10.55], [-0.005, -8.7, 10.55], [6.593, -7.11, 11.589], [3.283, -7.126, 11.59], [6.598, -3.96, 11.571], [3.272, -3.958, 11.586], [-0.002, -3.949, 11.499], [6.604, -10.278, 11.585], [3.279, -10.276, 11.57], [-0.002, -0.792, 11.425], [-0.0, -7.124, 11.499], [4.952, -8.705, 12.436], [1.532, -8.763, 12.372], [4.924, -5.531, 12.436], [1.583, -5.543, 12.403], [8.294, -8.692, 12.403], [4.938, -2.374, 12.434], [1.542, -2.326, 12.385], [8.345, -5.475, 12.373], [8.336, -11.91, 12.386], [6.663, -13.373, 14.194], [6.819, -10.464, 14.152], [5.169, -8.622, 15.209], [4.704, -15.106, 15.208], [9.921, -16.63, 14.311], [9.878, -13.446, 14.384], [9.836, -10.259, 14.31], [7.002, -16.431, 14.177], [3.056, -13.262, 14.154], [13.091, -13.517, 14.196], [12.757, -19.948, 14.171], [6.438, -16.243, 16.88], [5.497, -13.125, 16.769], [4.376, -10.606, 16.77], [3.428, -7.485, 16.877], [9.873, -18.192, 16.64], [8.953, -15.191, 16.534], [8.143, -12.389, 16.415], [7.276, -9.666, 16.736], [12.471, -17.229, 16.736], [11.608, -14.506, 16.416], [10.795, -11.704, 16.534], [7.18, -14.309, 18.74], [6.282, -11.434, 18.74], [5.384, -8.558, 18.74], [4.486, -15.172, 18.74], [10.772, -16.322, 18.74], [9.874, -13.446, 18.74], [8.976, -10.571, 18.74], [8.078, -17.184, 18.74], [3.587, -12.296, 18.74], [12.568, -12.584, 18.74], [11.67, -19.197, 18.74], [6.282, -16.178, 20.79], [5.384, -13.303, 20.79], [4.485, -10.427, 20.79], [3.587, -7.552, 20.79], [9.874, -18.191, 20.79], [8.976, -15.315, 20.79], [8.078, -12.44, 20.79], [7.18, -9.565, 20.79], [12.568, -17.328, 20.79], [11.67, -14.453, 20.79], [10.772, -11.577, 20.79]]}, "work_of_adhesion_is_capped": "The calculated work to part is larger than the metal's own work of cohesion, so the work of adhesion is the latter. The work to part is the interface's, and a margin of under about 0.1 J/m² doesn't settle which would break first.", "notes_on_the_results": {"warnings": ["The first layer's atoms have moved sideways against one another by 1.0 Å in rms, so that layer has turned or rearranged under the rest of the film, and the results are for that structure. In PET-MAD this placing takes 3.16 J/m² to part, against a median of 3.16 for all 16."]}, "run_times": ["search of a film's placings with PET-MAD (116 atoms): 111 s on 16 vCPUs (AMD EPYC).", "r²SCAN+rVV10 relaxation of a slab, 6 runs (44 to 116 atoms): 65 to 1,359 s each on 16 vCPUs (Intel Xeon)."]}